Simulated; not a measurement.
{"formula": "Ba3TiS5", "space_group": "I4/mcm", "property": "point defect", "of": {"defect": "Cr on Ti's site"}, "method": {"name": "HSE06 supercell at one k-point, with the atoms held where r²SCAN+rVV10 left them after a search in PBEsol, and corrected for its size", "program": "VASP 6.6.1, with our DFT code for the band gap and the permittivities, and pydefect 0.10.1 for the correction", "known_error": "Twelve levels of V to Ni in five semiconductors, none an oxide or halide, lay 0.2 eV too near the valence band on average and up to 0.75."}, "notes": ["Charges from +2 to −4 were calculated, in a supercell of 72 atoms whose images lie 11.9 Å apart. There, at one mean-value k-point, away from Γ, VASP relaxed 35 defect structures with PBEsol, and then, with r²SCAN+rVV10, the best at each charge that the defect held. A relaxation stops, often at its first step in the second functional, once it is predicted to gain under 4 meV more in the first or 8 meV in the second, and that gain is counted. One that runs out of steps may have up to 50 meV left. The size correction (after Kumagai and Oba) uses a static permittivity of 14 to 24 by axis.", "Only the nearest neighbours are listed, so longer bonds may be left out.", "The remaining notes are on the crystal's structure and ground state.", "The gap in r²SCAN+rVV10 is typically 20 to 30% too narrow, by our tests."], "caution": "Some of these results are doubtful; see the notes after them.", "values": {"host_band_gap_eV": 2.21, "stable_charges": [0, -1, -2], "transition_levels": [{"charges": "0/-1", "above_valence_band_eV": 1.03, "below_conduction_band_eV": 1.18}, {"charges": "-1/-2", "above_valence_band_eV": 2.06, "below_conduction_band_eV": 0.15}]}, "structure": {"cell": {"a": 8.421, "c": 13.869}, "sites": [["Ba", "4a", 0, 0, 0.25], ["Ba", "8h", 0.1612, 0.6612, 0], ["Ti", "4b", 0, 0.5, 0.25], ["S", "4c", 0, 0, 0], ["S", "16l", 0.1492, 0.6492, 0.3478]], "relaxed_in": "r²SCAN+rVV10", "starting_structure": "a measured one from the Crystallography Open Database"}, "ground_state": {"method": "r²SCAN+rVV10", "program": "our DFT code", "energy_above_hull_meV_per_atom": 0, "magnetic_order": "none"}, "notes_on_the_results": {"notes": ["VASP then ran HSE06 on six of the defect's structures and on the perfect cell, with the atoms held. Those are the states that were stable in r²SCAN or might become so, with any other spin that lay lowest in PBEsol but that neither of the two could hold, and the hybrid hasn't tested any other charge. The valence-band top is the perfect cell's highest level, moved by r²SCAN's step from its k-point to the true top, and the gap of 2.2 eV is HSE06's by our DFT code.", "As the Fermi level rises through the gap, the defect's charge goes from 0 to −1, then −2. (0/−1) lies 1.03 eV above the valence-band top and 1.18 eV below the conduction-band bottom. (−1/−2) lies 2.06 eV above the valence-band top and 0.15 eV below the conduction-band bottom. No positive state was found to be stable in the gap (though the crossing (+1/0) lies only 0.22 eV inside the valence band).", "Counting from the valence-band top, the study from r²SCAN+rVV10's energies, in the same gap, has (+1/0) at 0.21 eV; (0/−1) at 1.35 eV; (−1/−2) at 2.16 eV.", "At a charge of 0, with two unpaired electrons and 90% of the atoms' spin on one Cr, it has 4 S at 2.17 Å, where Ti had 4 S at 2.24 Å. At a charge of −1, with three unpaired electrons and 94% of the atoms' spin on one Cr, it has 4 S at 2.23 Å, where Ti had 4 S at 2.24 Å. At a charge of −2, with four unpaired electrons and 95% of the atoms' spin on one Cr, it has 4 S at 2.29 to 2.33 Å, where Ti had 4 S at 2.24 Å.", "In HSE06 some of the charge is in a band at a charge of −4, so that state is left out.", "Where Cr has a partly filled d or f shell, its levels are less sure, since its structures and spins come from semilocal functionals, and a hybrid too can misplace such a shell. That near the conduction-band bottom, and at so high a charge, (−1/−2) may not lie in the gap at all, given the error of the correction for the cell's size."]}, "run_times": {"this_property": ["Our DFT code, r²SCAN single point, 2 runs (18 atoms): 11 s (3×3×3 k-mesh) and 15 s (75 k-points) on 4 vCPUs (AMD EPYC).", "Our DFT code, r²SCAN single point with band energies (18 atoms, 3×3×3 k-mesh, bands at 38 k-points): 11 s on 16 vCPUs (AMD EPYC).", "Our DFT code, r²SCAN single point with band energies, 2 runs (18 atoms): 17 s (75 k-points, bands at 4 k-points) and 19 s (3×3×3 k-mesh, bands at 17 k-points) on 4 vCPUs (AMD EPYC).", "Our DFT code, HSE06 single point with band energies (18 atoms, 3×3×3 k-mesh, bands at 3 k-points): 1.9 min on 16 vCPUs (AMD EPYC).", "Our DFT code, r²SCAN DFPT Γ-point phonons, permittivity and Born charges with their ground state (18 atoms, 32 k-points, further k-points of its own for the field's response): 56 s on 16 vCPUs (AMD EPYC).", "pydefect, finite-size charge corrections, 42 runs: 2 to 3 s each on 4 vCPUs (AMD EPYC), summing to 2.0 min.", "Its runs, timed or not, include those on the perfect crystal, and the semilocal search for the defect's structures."]}}